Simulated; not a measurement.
{"material": "amorphous SiO₂/largely crystalline HfO₂ with an oxide layer of 50% Ce and 50% Yb, at 3.6×10¹⁴ cations/cm²", "family": "thinner and thicker dipole layers between amorphous silica and largely crystalline hafnia", "design": {"dopant": "Ce", "codopant": "Yb", "share": 50, "cations": 4}, "added_cations_1e14_per_cm2": {"Ce": 1.81, "Yb": 1.81}, "method": "Learned potentials made this structure. NEP89 quenched the two films, and PET-MAD relaxed them, and then, with every mass set to 25 u, melted the middle of the stack at 5000 K, held it at 3200 K for 4.5 ps, cooled it to 1400 K in 9 ps and then to 100 K, and relaxed it. r²SCAN in VASP at 420 eV (PAW, Γ point, dipole correction) then relaxed it for up to 12 steps, towards 0.12 eV/Å. Atoms tagged 0 stayed where the potentials put them, and those tagged 2 moved as one body. A threshold shift is the vacuum step of a blank, which is the same stack with a layer of HfO₂, less this stack's. The learned potential is poor for open 4f shells, so it melted Lu in place of Yb, and only the DFT relaxation tells the two apart. There Yb is trivalent, with its 4f electrons held in the core, so their levels are left out of the gap. Our DFT code has no PAW file of Eu, Gd or Yb with 4f in the core, so VASP calculated these cells. The undoped ones are our DFT code's. The blank's layer has as many cations as this one. What HSE06 adds to the blank is taken from a blank with eight. No cell was tested for whether bonds still join the silica to the hafnia.", "check_against_measurements": "At this dose the method failed its check. With La, Al and Y, mean shifts from the blank were 0.165 V off, where predicting no shift gives 0.166, though the three came out in the measured order. From the stack with no layer, which wasn't the check's zero, they were 0.05 V off. The measured values were interpolated or scaled from other doses, and the other elements and quantities are unchecked at this one. No measured shift was compared for Ce. No measured shift was compared for Yb.", "limits": "There is no silicon channel, gate metal or fixed charge, and the layer was put at the interface by hand. The potentials have no explicit long-range electrostatics. PET-MAD's energies favour large dipoles more than r²SCAN's do, so it probably exaggerates differences between layers. The slab's free faces can set its gap. The melt's height is fixed by an assumed volume for each oxide, which the added thickness mostly repeats.", "note": "This is one small glass. Its step scatters from glass to glass by 0.6 to 1.2 V, depending on the layer, so only the mean of many is a prediction. A state's shares are of its weight inside VASP's PAW spheres, and another division would give other shares.", "zero_of_the_shifts": "The blank only adds HfO₂ to HfO₂, which should shift nothing, yet its vacuum step lies 0.21 ± 0.05 V from that of the stack with no layer, for an unknown cause. So the zero of these shifts is unsure by about that much, and those from the blank were mostly more negative than the measured ones.", "threshold_shift_of_all_cells_V": {"mean": -0.228, "standard_error": 0.074, "cells": 122, "mean_from_the_stack_with_no_layer": -0.015}, "r2SCAN": {"vacuum_step_hafnia_less_silica_eV": -1.457, "slab_gap_eV": 1.933, "highest_filled_state_shares": {"O": 0.85, "Si": 0.0, "Hf": 0.03, "Ce": 0.1, "Yb": 0.02}, "lowest_empty_state_shares": {"O": 0.0, "Si": 0.0, "Hf": 0.0, "Ce": 1.0, "Yb": 0.0}, "threshold_shift_V": -0.245, "largest_force_left_eV_per_angstrom": 0.267, "dopants": {"Ce": {"effective_coordination_number": 3.72, "oxygen_bond_angstrom": 2.146, "share_of_its_oxygens_on_Si": 0.11, "share_of_its_oxygens_on_Hf": 0.78}, "Yb": {"effective_coordination_number": 4.94, "oxygen_bond_angstrom": 2.167, "share_of_its_oxygens_on_Si": 0.2, "share_of_its_oxygens_on_Hf": 0.8}}, "Si_O_Si_bridges": 46, "oxygens_on_one_Si": 4, "O_O_bonds": 0}, "structure_from_the_learned_potentials": {"cell_angstrom": [10.5, 10.5, 28.0], "elements": "O Si Si O O Si Si O O Si O O Si O O O O O Si O O O O O O O O O Si O O Si O O O Si Si O O O Si O O O Si O O Si O O Si Si Si O Si O O O O Si O O Si Si Si O Si Si O O O O O O Hf O Hf Hf O O O O Hf Hf O Hf O O O O O O Hf Hf O O Hf Hf O O Hf O O Hf Hf O O O O Hf Hf O O Hf O O Hf O O O O O Hf O O Hf O Hf O Hf O O O O Hf O O O Hf O O O O Hf Ce Yb O O O O O Yb O Ce O", "tags": "01110100000101101000111101010101000000001111011110100011100101011101100111221122212122111222121122112212222111121121112212121211122222121122112111111111111", "positions_angstrom": [[0.079, 10.281, 7.714], [6.908, 2.134, 13.334], [7.046, 5.783, 10.951], [1.183, 3.614, 9.83], [1.404, 2.57, 7.51], [6.876, 3.281, 9.21], [5.028, 10.358, 7.078], [2.867, 2.865, 5.4], [10.083, 4.404, 7.733], [9.795, 4.608, 6.122], [2.537, 8.238, 8.482], [8.309, 2.85, 9.892], [1.362, 2.436, 5.888], [7.938, 5.298, 12.19], [4.417, 0.426, 10.964], [9.0, 10.304, 5.554], [7.624, 7.146, 10.304], [5.268, 10.115, 8.657], [1.043, 3.939, 8.31], [8.203, 4.44, 5.771], [8.651, 9.156, 9.174], [5.587, 6.139, 11.587], [0.138, 2.513, 11.755], [0.657, 8.766, 10.293], [4.459, 1.349, 6.774], [9.009, 8.807, 11.822], [0.972, 0.906, 5.498], [4.538, 8.246, 10.334], [0.024, 10.211, 6.076], [1.515, 4.674, 12.181], [4.045, 9.175, 6.545], [4.626, 2.034, 11.166], [6.815, 3.069, 7.554], [0.403, 8.743, 5.555], [2.076, 5.134, 7.915], [9.358, 0.05, 8.766], [3.682, 5.298, 8.137], [0.218, 3.483, 5.361], [10.279, 6.094, 5.672], [7.656, 1.917, 5.435], [4.306, 6.731, 10.842], [0.521, 7.109, 12.431], [7.071, 3.43, 14.343], [3.062, 2.623, 11.366], [0.621, 7.326, 6.295], [3.937, 5.611, 9.707], [7.395, 5.553, 16.394], [5.198, 9.719, 10.22], [6.679, 9.583, 10.907], [2.228, 7.192, 6.084], [0.131, 8.677, 11.859], [4.264, 2.882, 6.246], [7.805, 0.562, 6.3], [8.265, 0.832, 7.845], [9.192, 2.078, 11.051], [5.541, 2.561, 9.888], [6.807, 4.843, 9.643], [6.435, 10.212, 6.296], [4.238, 3.925, 7.503], [1.576, 6.191, 11.59], [4.31, 6.599, 7.383], [1.217, 6.342, 10.029], [3.308, 7.849, 7.093], [1.537, 3.239, 11.338], [1.138, 7.727, 9.15], [9.688, 0.79, 10.16], [7.058, 3.302, 5.983], [7.989, 8.676, 10.56], [3.049, 6.802, 11.876], [5.545, 3.432, 5.366], [0.199, 7.421, 7.88], [8.174, 1.956, 12.288], [9.962, 7.278, 18.921], [6.862, 1.602, 16.78], [4.194, 3.767, 21.113], [0.312, 3.77, 22.587], [5.861, 8.907, 18.447], [3.366, 7.236, 16.996], [5.609, 5.522, 20.63], [3.079, 5.517, 20.825], [2.754, 0.266, 22.635], [7.209, 9.03, 16.662], [6.857, 2.016, 22.213], [0.473, 5.344, 18.585], [8.331, 5.517, 20.825], [6.858, 9.015, 22.213], [2.281, 5.858, 17.974], [4.578, 8.992, 16.77], [0.895, 9.67, 12.795], [8.003, 7.265, 22.637], [5.562, 3.77, 22.585], [5.606, 2.02, 20.628], [3.203, 3.964, 17.194], [1.608, 9.014, 22.215], [5.507, 2.359, 12.482], [2.433, 0.104, 15.481], [1.608, 5.516, 22.216], [4.195, 7.267, 21.114], [4.409, 9.258, 13.549], [10.114, 5.779, 16.887], [1.608, 2.016, 22.213], [0.312, 0.27, 22.586], [6.954, 0.145, 18.805], [9.445, 3.767, 21.113], [9.444, 7.268, 21.113], [0.312, 7.271, 22.589], [0.357, 2.021, 20.63], [9.501, 1.853, 16.903], [9.587, 0.257, 19.004], [7.736, 5.602, 14.192], [8.61, 7.229, 16.9], [3.08, 9.016, 20.825], [4.033, 2.052, 17.119], [5.942, 5.466, 18.395], [8.004, 0.266, 22.636], [9.649, 3.802, 19.014], [8.263, 0.202, 17.311], [4.445, 3.838, 18.973], [2.753, 7.264, 22.638], [3.08, 2.018, 20.824], [4.6, 5.506, 16.86], [8.33, 9.017, 20.825], [3.151, 0.105, 17.238], [2.754, 3.766, 22.639], [2.2, 8.678, 17.826], [9.444, 0.268, 21.112], [4.46, 0.17, 18.943], [5.684, 1.972, 18.43], [7.11, 7.187, 18.451], [4.193, 0.268, 21.112], [5.562, 0.271, 22.586], [0.359, 5.521, 20.631], [8.33, 2.018, 20.823], [5.561, 7.27, 22.588], [0.432, 9.15, 18.53], [0.358, 9.02, 20.629], [9.446, 4.392, 14.705], [1.556, 3.481, 18.24], [6.859, 5.516, 22.215], [5.609, 9.02, 20.63], [4.543, 7.292, 18.905], [6.878, 3.693, 18.272], [8.004, 3.766, 22.638], [0.182, 2.06, 18.504], [0.605, 5.592, 14.828], [2.414, 9.13, 14.104], [1.517, 0.542, 18.322], [2.278, 7.309, 15.293], [6.46, 7.149, 14.149], [6.865, 0.709, 14.108], [2.099, 4.325, 15.566], [8.027, 3.4, 16.37], [9.704, 9.096, 16.976], [6.162, 9.17, 14.425], [9.078, 7.011, 14.891]]}, "structure_after_r2SCAN": {"cell_angstrom": [10.5, 10.5, 28.0], "elements": "O Si Si O O Si Si O O Si O O Si O O O O O Si O O O O O O O O O Si O O Si O O O Si Si O O O Si O O O Si O O Si O O Si Si Si O Si O O O O Si O O Si Si Si O Si Si O O O O O O Hf O Hf Hf O O O O Hf Hf O Hf O O O O O O Hf Hf O O Hf Hf O O Hf O O Hf Hf O O O O Hf Hf O O Hf O O Hf O O O O O Hf O O Hf O Hf O Hf O O O O Hf O O O Hf O O O O Hf Ce Yb O O O O O Yb O Ce O", "tags": "01110100000101101000111101010101000000001111011110100011100101011101100111221122212122111222121122112212222111121121112212121211122222121122112111111111111", "positions_angstrom": [[0.079, 10.281, 7.714], [6.886, 1.955, 13.295], [7.065, 5.73, 10.927], [1.176, 3.591, 9.824], [1.404, 2.57, 7.51], [6.857, 3.247, 9.205], [5.028, 10.358, 7.078], [2.867, 2.865, 5.4], [10.083, 4.404, 7.733], [9.795, 4.608, 6.122], [2.537, 8.238, 8.482], [8.287, 2.819, 9.894], [1.362, 2.436, 5.888], [7.939, 5.138, 12.132], [4.405, 0.371, 10.962], [9.0, 10.304, 5.554], [7.697, 7.082, 10.308], [5.268, 10.115, 8.657], [1.043, 3.939, 8.31], [8.203, 4.44, 5.771], [8.661, 9.149, 9.169], [5.619, 6.139, 11.57], [0.117, 2.514, 11.753], [0.643, 8.737, 10.283], [4.459, 1.349, 6.774], [9.012, 8.781, 11.818], [0.972, 0.906, 5.498], [4.533, 8.206, 10.271], [0.024, 10.211, 6.076], [1.553, 4.646, 12.141], [4.045, 9.175, 6.545], [4.615, 1.979, 11.15], [6.815, 3.069, 7.554], [0.403, 8.743, 5.555], [2.076, 5.134, 7.915], [9.358, 0.05, 8.766], [3.682, 5.298, 8.137], [0.218, 3.483, 5.361], [10.279, 6.094, 5.672], [7.656, 1.917, 5.435], [4.33, 6.712, 10.831], [0.542, 7.071, 12.4], [7.13, 3.212, 14.334], [3.053, 2.569, 11.337], [0.621, 7.326, 6.295], [3.93, 5.586, 9.714], [7.589, 5.238, 16.346], [5.196, 9.678, 10.207], [6.681, 9.515, 10.871], [2.228, 7.192, 6.084], [0.132, 8.645, 11.851], [4.264, 2.882, 6.246], [7.805, 0.562, 6.3], [8.265, 0.832, 7.845], [9.182, 2.047, 11.044], [5.525, 2.512, 9.871], [6.775, 4.812, 9.618], [6.435, 10.212, 6.296], [4.238, 3.925, 7.503], [1.59, 6.164, 11.545], [4.31, 6.599, 7.383], [1.228, 6.318, 9.996], [3.308, 7.849, 7.093], [1.536, 3.189, 11.319], [1.143, 7.717, 9.139], [9.722, 0.788, 10.145], [7.058, 3.302, 5.983], [8.005, 8.63, 10.54], [3.052, 6.8, 11.86], [5.545, 3.432, 5.366], [0.199, 7.421, 7.88], [8.157, 1.829, 12.25], [10.231, 6.944, 18.663], [7.159, 1.297, 16.592], [4.474, 3.422, 20.836], [0.592, 3.425, 22.31], [6.123, 8.585, 18.217], [3.62, 6.896, 16.742], [5.889, 5.177, 20.353], [3.36, 5.172, 20.548], [3.034, -0.079, 22.358], [7.471, 8.714, 16.479], [7.138, 1.671, 21.936], [0.747, 4.986, 18.331], [8.611, 5.172, 20.548], [7.138, 8.671, 21.936], [2.519, 5.518, 17.665], [4.854, 8.65, 16.521], [0.951, 9.605, 12.775], [8.283, 6.921, 22.36], [5.843, 3.425, 22.308], [5.887, 1.675, 20.35], [3.458, 3.621, 16.911], [1.889, 8.67, 21.937], [5.497, 2.298, 12.466], [2.786, -0.293, 15.215], [1.888, 5.171, 21.938], [4.475, 6.922, 20.837], [4.588, 8.88, 13.284], [10.292, 5.407, 16.692], [1.888, 1.671, 21.936], [0.593, -0.075, 22.309], [7.224, -0.185, 18.583], [9.726, 3.422, 20.836], [9.725, 6.924, 20.836], [0.592, 6.927, 22.312], [0.638, 1.676, 20.352], [9.788, 1.505, 16.67], [9.868, -0.078, 18.75], [7.811, 5.322, 14.143], [8.845, 6.932, 16.77], [3.361, 8.671, 20.548], [4.287, 1.706, 16.87], [6.202, 5.145, 18.113], [8.284, -0.079, 22.358], [9.922, 3.445, 18.738], [8.532, -0.12, 17.102], [4.69, 3.504, 18.696], [3.033, 6.919, 22.36], [3.36, 1.674, 20.547], [4.833, 5.161, 16.593], [8.61, 8.673, 20.548], [3.433, -0.243, 16.983], [3.034, 3.421, 22.361], [2.48, 8.336, 17.58], [9.724, -0.077, 20.835], [4.729, -0.174, 18.681], [5.938, 1.653, 18.181], [7.359, 6.893, 18.284], [4.474, -0.077, 20.835], [5.842, -0.074, 22.309], [0.639, 5.177, 20.353], [8.61, 1.673, 20.546], [5.842, 6.925, 22.311], [0.719, 8.824, 18.271], [0.639, 8.675, 20.352], [9.567, 4.099, 14.542], [1.827, 3.145, 17.977], [7.139, 5.171, 21.937], [5.889, 8.675, 20.353], [4.798, 6.946, 18.626], [7.123, 3.357, 18.108], [8.284, 3.421, 22.36], [0.478, 1.714, 18.248], [0.769, 5.262, 14.672], [2.58, 8.759, 13.804], [1.772, 0.191, 18.012], [2.488, 6.971, 15.063], [6.484, 6.791, 14.21], [6.804, 0.49, 13.968], [2.302, 3.955, 15.318], [8.338, 3.102, 16.258], [9.97, 8.76, 16.75], [6.271, 8.88, 14.306], [9.184, 6.704, 14.761]]}, "run_times": ["melt and quench of 2 cells with the learned potential PET-MAD, 64 runs (155 atoms): 1,972 to 4,486 s each on 4 vCPUs (AMD EPYC, Intel Xeon).", "r²SCAN relaxation in VASP, 128 runs (155 atoms): 1,279 to 12,850 s each on 16 vCPUs (AMD EPYC, Intel Xeon).", "HSE06 single point in VASP, 4 runs (155 atoms): 1,274 to 2,523 s each on 16 vCPUs (AMD EPYC, Intel Xeon)."]}